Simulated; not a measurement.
{"formula": "FePd3", "space_group": "P6_3/mmc", "property": "relaxed structure and formation energy", "method": {"name": "r²SCAN", "program": "dft", "known_error": "On magnetic metals in our tests, it missed measured formation enthalpies by 0.08 eV per atom and volumes by 2% on average. Its competing phases and elements may have used any of our builds. Put on one zero, their energies agreed within 0.13 meV per atom in nine of ten, but about one magnetic run in fifty ended in another state."}, "notes": ["A learned potential took the relaxation's first steps, and DFT finished it. No distortion of lower symmetry was looked for, except any that an order of spins or orbitals brings, so the crystal may be unstable against one.", "The hull is built from a list of measured and predicted phases of these elements, in the same method. Most of those were relaxed by a learned potential and then loosely by DFT, which in a few left the potential's cell as it was.", "In our tests the cohesive energies of 22 transition metals missed by 0.4 eV per atom on average, and a compound carries its elements' errors in proportion.", "The states at the Fermi level are averaged over about 0.1 eV.", "The formation energy is relative to ferromagnetic bcc Fe and fcc Pd (ferromagnetic in r²SCAN, unlike the real metal; the moments lower that metal by about 10 meV per Pd atom).", "r²SCAN puts the magnetic metals Cr, Fe and Co too low in energy beside many of their compounds, so one that has been made can seem unstable, most of all where that element is among its competing phases. In our tests, the formation energies of CoSb, Co₂P, Zr₂Co, HfCo₂, FeGe, FeSi and Cr₃Si lay about 0.1 to 0.2 eV per atom above measured ones, but those of Pt's alloys with Cr or Fe (CrPt₃, FePt, FePt₃ and Fe₃Pt) lay about as far below.", "r²SCAN can give a metal moments that are too large, or that the real one lacks, and can choose the wrong order."], "values": {"formation_energy_eV_per_atom": -0.148, "energy_above_hull_meV_per_atom": 10, "cohesive_energy_eV_per_atom": 4.39, "band_gap_eV": 0.0, "states_at_fermi_level_per_eV_per_atom": 0.45, "unenhanced_sommerfeld_coefficient_mJ_per_K2_per_mol_of_atoms": 1.06, "density_g_per_cm3": 10.82, "volume_Å3_per_atom": 14.39, "magnetic_order": "ferromagnetic", "kind_of_order_is_decided_in_this_method": true, "net_moment_μB_per_formula_unit": 4.29, "dimensions_of_bonding": 3, "is_polar": false, "nearest_neighbours_Å": {"Fe–Pd": 2.7}, "neighbours": {"Fe": "12 Pd (6 at 2.70 and 6 at 2.75 Å) [anticuboctahedron]", "Pd": "4 Fe (2 at 2.70 and 2 at 2.75 Å) and 8 Pd (2 at 2.71, 4 at 2.73 and 2 at 2.79 Å) [anticuboctahedron]"}, "shortest_distances_of_other_pairs_Å": {"Fe–Fe": 3.86}, "lowest_mixture_of_other_formulas": [{"formula": "Fe2Pd7", "space_group": "Fmmm", "share_of_atoms": 0.75, "formation_energy_eV_per_atom": -0.157, "structure_is_by_analogy": true}, {"formula": "FePd2", "space_group": "I4/mmm", "share_of_atoms": 0.25, "formation_energy_eV_per_atom": -0.161, "structure_is_from": "Alexandria"}], "energy_above_that_mixture_meV_per_atom": 10}, "measured": ["Measured on FePd3 (Pm-3m): Sommerfeld coefficient 8.17 mJ/(K²·mol of atoms) (atomically ordered alloy).", "Measured on FePd3 (Pm-3m): band gap 0 eV (a metal, no gap).", "Measured on FePd3 (Pm-3m): formation enthalpy -63.99 kJ/mol (high-temperature direct synthesis calorimetry).", "Measured on FePd3 (Cu3Au type (L1_2), Pm-3m): saturation moment per atom 0.975 μB.", "Measured on FePd3 (Pm-3m): saturation moment per atom 1.1 μB (magnetic induction).", "Measured on FePd3 (Cu3Au type, Pm-3m): saturation moment per atom 1.1 μB (atomically ordered, low temperature)."], "structure": {"cell": {"a": 5.496, "c": 4.402}, "sites": [["Fe", "2c", "1/3", "2/3", 0.25], ["Pd", "6h", 0.831, 0.662, 0.25]], "relaxed_in": "r²SCAN", "before_relaxation": {"source": "a calculated one from the Alexandria database", "space_group": "P6_3/mmc", "cell": {"a": 5.547, "c": 4.431}, "sites": [["Fe", "2c", "1/3", "2/3", 0.25], ["Pd", "6h", 0.831, 0.662, 0.25]]}}, "notes_on_the_results": {"notes": ["Another structure of this formula, one from the Materials Project in space group Pm-3m, lies 8 meV per atom below the crystal. That structure has a formation energy of −0.156 eV per atom and 14.4 Å³ per atom, and is listed with 4 atoms in its primitive cell. On its own mesh of k-points, that structure's gap is zero in r²SCAN. The Materials Project or the COD lists a sample in that space group."]}, "run_times": {"relaxation_and_ground_state": ["The learned potential PET-OMat, first guess at the structure, which DFT may not use (8 atoms): 13 s on 4 vCPUs (AMD EPYC).", "r²SCAN single point, 9 runs (8 atoms): from 7 s (5×5×5 k-mesh, spin-polarised) to 26 s (891 k-points, spin-polarised) on 4 vCPUs (AMD EPYC), summing to 2.0 min.", "r²SCAN single point, 6 runs (spin-polarised): from 8 s (16 atoms, 245 k-points, light settings) to 25 s (32 atoms, 108 k-points, light settings) on 16 vCPUs (AMD EPYC), summing to 1.7 min.", "r²SCAN relaxation, 4 runs (spin-polarised): from 9 s (8 atoms, 441 k-points, 6 steps) to 33 s (16 atoms, 392 k-points, 4 steps) on 16 vCPUs (AMD EPYC), summing to 71 s.", "r²SCAN single point with band energies (8 atoms, 891 k-points, bands at 166 k-points, spin-polarised): 18 s on 16 vCPUs (AMD EPYC).", "Together these used 60 vCPU-minutes."]}}